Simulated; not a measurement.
{"formula": "Bi2Te3", "space_group": "R-3m", "property": "a dopant's or impurity's charge states, levels and formation energy", "of": {"defect": "Ti on Bi's site"}, "series": ["Guests on Bi's site in Bi2Te3 (R-3m)", "Ti on Bi's site in different crystals"], "results": {"r²SCAN+rVV10": {"method": {"name": "r²SCAN+rVV10 supercell at one k-point, searched from several starting structures in PBEsol, corrected for its size, and set against HSE06's band edges, with the energies of the states that are stable or nearly so from a larger supercell of 95 atoms at four k-points", "program": "VASP 6.6.1 for the supercells and the alignment of the band edges, and our DFT code for the host's permittivities, gap in HSE06 and competing phases, with our own scripts for the search, the relaxations and the size correction", "known_error": "As it's run here, against 45 measured levels of 3d metals on a site (19 in Si or Ge), this method was 0.21 eV off on average, or 17% of the gap (101% at worst), and mostly too high, where guessing mid-gap is 24% off. Any that it didn't find in the gap (8) count as at its edge. That missed our pass mark, since it often mistook the change from one guest to another. As it's run here, 30 levels of 3d metals were 0.19 eV from measured ones on average, or 22% of their mean depth, and mostly too high. Any that it didn't find in the gap (1) count as at its edge. For impurities of all sorts it missed our pass mark in Ge, since it lacked over a fifth of the levels and it often mistook the change from one guest to another: 29 levels were 24% of the gap off on average, and mostly too high. The tests of the method as it's run here weren't blind: the calculation, and our rules for which values count, were refined after results on those cases had been seen, though nothing was fitted to them. With earlier builds and no larger supercell, a blind test passed our mark on 28 levels of Ti to Cu, nearly all in tetrahedral semiconductors, whose depths were 0.18 eV from measured ones on average (21% of the mean depth), though both in gaps of over 3.5 eV were 0.8 eV too high. Formation energies were checked only for 8 interstitial 3d metals in Si, and were 0.43 eV (16%) from measured ones on average, and mostly too low.", "formation_energies": "They are VASP's, all lowered by 0.03 eV, which is our DFT code's difference from it on single points at a charge of +1, each with its own elements. That is because VASP's PAW files here are lighter."}, "values": {"host_band_gap_in_HSE06_eV": 0.84, "stable_charges": [1, 0], "transition_levels": [{"charges": "+1/0", "above_valence_band_eV": 0.52, "below_conduction_band_eV": 0.32}], "formation_energy_with_fermi_level_at_valence_band_top_eV": {"+1": 0.11, "0": 0.63, "-1": 1.58, "-2": 2.94}, "formation_energy_with_fermi_level_in_mid_gap_eV": 0.53, "growth_for_these_energies": {"favours_the_defect": "most", "chemical_potentials_from_elements_at_0_K_eV": {"Ti": -1.61, "Bi": 0.0}, "in_equilibrium_with": ["solid Bi₈Te₇ from the Materials Project", "solid TiTe₂ from the Materials Project"]}, "unpaired_electrons": {"+1": 0, "0": 1}, "capture_of_a_carrier": {"check_of_the_relaxation_energy": {"method": "r²SCAN+rVV10 in VASP, on its own structures, corrected for each cell's size", "in_the_first_supercell_at_one_k_point_eV": 0.13, "in_95_atoms_with_four_k_points_eV": 0.13}, "charge_before": 0, "captures": "hole", "zero_phonon_line_eV": 0.52, "relaxation_energy_eV": 0.13, "mean_phonon_energy_meV": null, "huang_rhys_factor": null, "classical_barrier_to_nonradiative_capture_eV": null, "emission_peak_if_radiative_eV": 0.39, "emission_width_at_300_K_eV": 0.19}}, "bader_charges": {"method": "Bader's partition of r²SCAN+rVV10's density in our DFT code, on VASP's structures and spins, in units of e. They are usually much smaller than formal charges.", "by_the_cell's_charge": {"+1": {"guest": 1.56, "atom_that_it_replaces": 0.74, "nearest_neighbours": [{"element": "Te", "count": 6, "mean_charge": -0.64, "in_the_perfect_crystal": -0.54}]}, "0": {"guest": 1.46, "atom_that_it_replaces": 0.74, "nearest_neighbours": [{"element": "Te", "count": 6, "mean_charge": -0.67, "in_the_perfect_crystal": -0.54}]}}}, "second_code": {"method": "Our DFT code repeated the stable states in r²SCAN+rVV10 as single points on VASP's structures and spins, with its own PAW files and its own energies of the elements. It then searched each for a lower electronic state, with the spin free and the atoms held. The structures, the band edges, any change in a larger supercell and any hydrogen-like estimate are taken from the first calculation, so those aren't checked.", "levels_above_valence_band": {"(+1/0)": {"VASP_eV": 0.52, "dft_eV": 0.5, "difference_as_percent_of_the_gap": -3.0}}, "formation_energy_from_the_elements_in_mid_gap": {"VASP_eV": -1.05, "dft_eV": -1.08, "difference_as_percent": -2.8}, "search_by_charge": {"+1": "It found no state more than 0.05 eV lower.", "0": "It found no state more than 0.05 eV lower."}}, "g0w0": {"method": "Our DFT code ran G₀W₀ from r²SCAN, without spin–orbit coupling, on the host's own cell, with a k-mesh of 7×7×3, and on the defect's closed shells, with the supercell's 50 sites and one k-point. A closed shell's quasiparticle gives the level with the atoms held, and our own code corrects that for the cell's size, taking its charge as a point. VASP's energy of the relaxation that follows is added where an electron leaves, and subtracted where one arrives. A level that takes several electrons at once is the mean of its steps. These levels weren't converged in the cell's size or checked against measurements, and a d or f level can depend strongly on the functional from which G₀W₀ starts.", "host's_gap_eV": 0.81, "levels": {"(+1/0)": {"r²SCAN+rVV10's_level_as_percent_of_HSE06's_gap": 62, "G₀W₀'s_level_above_its_valence_band_eV": 0.69, "as_percent_of_its_gap": 85, "steps": [{"from_charge": 1, "to_charge": 0, "G₀W₀'s_level_with_the_atoms_held_eV": 0.76, "r²SCAN+rVV10's_relaxation_energy_eV": 0.14, "change_in_a_larger_supercell_eV": 0.07}]}}}}, "HSE06": {"method": {"name": "HSE06 supercell at one k-point, with the atoms relaxed from where r²SCAN+rVV10 left them after a search in PBEsol, and corrected for its size, with r²SCAN+rVV10's changes of energy in a larger supercell of 95 atoms at four k-points", "program": "Our DFT code, after the semilocal runs in VASP 6.6.1, with our own scripts for the search, the relaxations and the size correction", "known_error": "As it's run here, against 45 measured levels of 3d metals on a site (19 in Si or Ge), this method was 0.18 eV off on average, or 16% of the gap (101% at worst), where guessing mid-gap is 24% off. Any that it didn't find in the gap (7) count as at its edge. That missed our pass mark, since it often mistook the change from one guest to another. As it's run here, 30 levels of 3d metals were 0.18 eV from measured ones on average, or 21% of their mean depth. Any that it didn't find in the gap (5) count as at its edge. For impurities of all sorts it missed our pass mark in Ge, since it lacked over a fifth of the levels and it often mistook the change from one guest to another: 30 levels were 24% of the gap off on average, and mostly too high. The tests of the method as it's run here weren't blind: the calculation, and our rules for which values count, were refined after results on those cases had been seen, though nothing was fitted to them."}, "values": {"host_band_gap_eV": 0.86, "stable_charges": [1, 0], "transition_levels": [{"charges": "+1/0", "above_valence_band_eV": 0.19, "below_conduction_band_eV": 0.67}], "capture_of_a_carrier": {"charge_before": 1, "captures": "electron", "zero_phonon_line_eV": 0.67, "relaxation_energy_eV": 0.2, "mean_phonon_energy_meV": 15, "huang_rhys_factor": 13.2, "classical_barrier_to_nonradiative_capture_eV": 0.28, "emission_peak_if_radiative_eV": 0.47, "emission_width_at_300_K_eV": 0.24}}}, "DD-RSH-CAM": {"method": {"name": "DD-RSH-CAM supercell at one k-point, with the atoms relaxed from where r²SCAN+rVV10 left them after a search in PBEsol, and corrected for its size, with r²SCAN+rVV10's changes of energy in a larger supercell of 95 atoms at four k-points", "program": "Our DFT code, after the semilocal runs in VASP 6.6.1, with our own scripts for the search, the relaxations and the size correction", "known_error": "As it's run here, against 42 measured levels of 3d metals on a site (19 in Si or Ge), this method was 0.23 eV off on average, or 19% of the gap (89% at worst), where guessing mid-gap is 24% off. Any that it didn't find in the gap (7) count as at its edge. That missed our pass mark, since it often mistook the change from one guest to another. It gave no value for 3 more. As it's run here, 27 levels of 3d metals were 0.44 eV from measured ones on average, or 51% of their mean depth. We count that as a miss. Any that it didn't find in the gap (7) count as at its edge. It gave no value for 3 more, which may be the harder ones. For impurities of all sorts it missed our pass mark in Ge, since it lacked over a fifth of the levels and it often mistook the change from one guest to another: 30 levels were 23% of the gap off on average, and mostly too high. The tests of the method as it's run here weren't blind: the calculation, and our rules for which values count, were refined after results on those cases had been seen, though nothing was fitted to them."}, "values": {"host_band_gap_eV": 0.7, "stable_charges": [0, -1], "transition_levels": [{"charges": "0/-1", "above_valence_band_eV": 0.65, "below_conduction_band_eV": 0.04}]}}}, "agreement": "The functionals r²SCAN+rVV10, HSE06 and DD-RSH-CAM disagree on whether this defect can turn positive (a donor level) or negative (an acceptor level): in r²SCAN+rVV10 and HSE06 it is stable at a charge of +1 and 0; in DD-RSH-CAM at 0 and −1. A level counts here however deep it is, and needn't dope the crystal. The one level that can be compared is (+1/0): r²SCAN+rVV10 and HSE06 put it 62% and 22% of the way up their gaps, and differ by 40% of the gap. These results aren't independent: the hybrids start from r²SCAN+rVV10's structures and spins, or from each other's, and try no other charge, and r²SCAN+rVV10 takes HSE06's band edges.", "formation_energy_from_the_elements_in_mid_gap": {"about": "The guest comes from its element at 0 K, and any atom that it replaces returns to its own, so no compound limits their chemical potentials. The Fermi level is in the middle of HSE06's gap, and each method has its own lowest charge there. The elements have r²SCAN's structures and magnetic orders in each method, but for weak moments and moves worth under 0.05 eV, and any change that r²SCAN found in a larger supercell is added in each. Unless it's noted otherwise, the r²SCAN and rev-vdW-DF2 values are VASP's, shifted by our DFT code's difference from it on single points in r²SCAN. The HSE06 value comes from the same code and supercells as its levels, with no dispersion forces. The rev-vdW-DF2 value comes from single points in VASP on r²SCAN's structures and spins, at each charge within 0.5 eV of the lowest in r²SCAN. HSE06's and rev-vdW-DF2's formation energies haven't been checked against measurements. The charge in mid-gap is +1 in r²SCAN+rVV10, 0 in HSE06, +1 in rev-vdW-DF2. HSE06's value rests on elemental Ti, and a hybrid is poorly suited to a metal with partly filled d bands.", "r²SCAN+rVV10": {"program": "VASP, shifted towards our DFT code", "charge": 1, "energy_eV": -1.08}, "HSE06": {"program": "our DFT code", "charge": 0, "energy_eV": -1.44, "by_charge_with_fermi_level_at_valence_band_top_eV": {"+1": -1.64, "0": -1.44}}, "rev-vdW-DF2": {"program": "VASP, shifted towards our DFT code", "charge": 1, "energy_eV": -0.75}, "agreement": {"on_the_sign": "they agree", "spread_eV": 0.69, "spread_as_percent_of_the_mean_size": 63}}, "explaining_quantities": {"about": "These are for the first supercell, and the charges that came out stable, except those whose energy is only an estimate. Each functional relaxes from the last one's structure, and stops once it's predicted to gain under 8 meV more (16 in r²SCAN, after its first step), so distances may be a few hundredths of an Å off its own minimum, or still the last one's. One k-point can split bonds that should be equal, by as much as 6% for a soft centre in a narrow gap, and so a splitting of that size doesn't show a real distortion. A guest's move off its site may be false too. Orbitals are Kohn–Sham ones at the supercell's one k-point, which misses the band edges, and count from that functional's own valence-band top with no correction for the cell's charge, so they aren't transition levels. The nearest atoms needn't all be bonded.", "host_band_edges_on_r²SCAN+rVV10's_structure_with_the_mean_potentials_aligned": {"r²SCAN+rVV10": {"valence_band_top_eV": 0.0, "conduction_band_bottom_eV": 0.66}, "HSE06": {"valence_band_top_eV": -0.18, "conduction_band_bottom_eV": 0.66}}, "host_static_permittivity_in_r²SCAN_principal_values": [23.5, 102.9, 102.9], "r²SCAN+rVV10": {"moments_and_shares": "within VASP's atomic spheres", "nearest_atoms_of_the_replaced_atom_Å": {"Te": [3.05, 3.08, 3.11, 3.25, 3.27, 3.28]}, "by_charge": {"+1": {"nearest_atoms_Å": {"Te": [2.79, 2.8, 2.84, 2.88, 2.9, 2.95]}, "guest_off_its_site_Å": 0.22, "largest_move_of_a_host_atom_Å": 0.46, "the_cell's_moment_μB": 0, "highest_filled_orbital": {"eV": -0.3, "percent_on_the_guest": 4}, "lowest_empty_orbital": {"eV": 0.61, "percent_on_the_guest": 76}}, "0": {"nearest_atoms_Å": {"Te": [2.85, 2.87, 2.89, 2.95, 2.95, 2.96]}, "guest_off_its_site_Å": 0.23, "largest_move_of_a_host_atom_Å": 0.38, "the_cell's_moment_μB": 1, "moment_on_the_guest_μB": 0.94, "highest_filled_orbital": {"eV": 0.15, "percent_on_the_guest": 78}, "lowest_empty_orbital": {"eV": 0.79, "percent_on_the_guest": 75}}}}, "HSE06": {"moments_and_shares": "Hirshfeld's and Voronoi's, in our DFT code", "nearest_atoms_of_the_replaced_atom_Å": {"Te": [3.05, 3.07, 3.09, 3.25, 3.27, 3.27]}, "by_charge": {"+1": {"nearest_atoms_Å": {"Te": [2.77, 2.78, 2.82, 2.85, 2.87, 2.91]}, "guest_off_its_site_Å": 0.26, "largest_move_of_a_host_atom_Å": 0.49, "the_cell's_moment_μB": 0, "highest_filled_orbital": {"eV": -0.29, "percent_on_the_guest": 2}, "lowest_empty_orbital": {"eV": 1.1, "percent_on_the_guest": 51}}, "0": {"nearest_atoms_Å": {"Te": [2.86, 2.88, 2.89, 2.93, 2.94, 2.95]}, "guest_off_its_site_Å": 0.25, "largest_move_of_a_host_atom_Å": 0.37, "the_cell's_moment_μB": 1, "moment_on_the_guest_μB": 0.99, "highest_filled_orbital": {"eV": -0.28, "percent_on_the_guest": 3}, "lowest_empty_orbital": {"eV": 1.35, "percent_on_the_guest": 22}}}}, "DD-RSH-CAM": {"moments_and_shares": "Hirshfeld's and Voronoi's, in our DFT code", "nearest_atoms_of_the_replaced_atom_Å": {"Te": [3.05, 3.08, 3.11, 3.25, 3.27, 3.28]}, "by_charge": {"0": {"nearest_atoms_Å": {"Te": [2.88, 2.89, 2.89, 2.94, 2.95, 2.96]}, "guest_off_its_site_Å": 0.25, "largest_move_of_a_host_atom_Å": 0.36, "the_cell's_moment_μB": 1, "moment_on_the_guest_μB": 1.02, "highest_filled_orbital": {"eV": -0.32, "percent_on_the_guest": 2}, "lowest_empty_orbital": {"eV": 1.2, "percent_on_the_guest": 13}}, "-1": {"nearest_atoms_Å": {"Te": [2.98, 2.99, 2.99, 3.05, 3.05, 3.07]}, "guest_off_its_site_Å": 0.19, "largest_move_of_a_host_atom_Å": 0.24, "the_cell's_moment_μB": 2, "moment_on_the_guest_μB": 1.79, "highest_filled_orbital": {"eV": -0.15, "percent_on_the_guest": 31}, "lowest_empty_orbital": {"eV": 1.28, "percent_on_the_guest": 1}}}}}, "structure": {"host": {"relaxed_in": "r²SCAN+rVV10", "relaxed_by": "our DFT code", "cell": {"a": 4.395, "c": 31.38}, "sites": [["Bi", "6c", 0, 0, 0.3984], ["Te", "3a", 0, 0, 0], ["Te", "6c", 0, 0, 0.2137]], "starting_structure": "a measured one from the Crystallography Open Database"}, "defect_in_r²SCAN+rVV10": {"supercell_vectors_Å": [[-10.987, 3.806, 0.0], [-2.197, 6.344, -10.46], [-2.197, -8.881, -10.46]], "the_16_nearest_atoms_from_the_guest_by_charge_Å": {"+1": [["Te", -1.95, -1.14, 1.64], ["Te", 1.92, -1.14, 1.68], ["Te", -0.02, 2.23, 1.76], ["Te", 2.01, 1.2, -1.67], ["Te", -2.01, 1.15, -1.75], ["Te", 0.0, -2.35, -1.77], ["Bi", 4.36, 0.02, 0.21], ["Bi", -2.2, 3.77, 0.22], ["Bi", 2.19, 3.78, 0.26], ["Bi", -4.37, 0.03, 0.16], ["Bi", 2.18, -3.82, 0.15], ["Bi", -2.16, -3.83, 0.16], ["Bi", 0.0, 2.57, -3.9], ["Bi", 2.2, -1.27, -3.94], ["Bi", -2.18, -1.26, -3.96], ["Te", -4.37, -2.53, -1.88]], "0": [["Te", 1.96, -1.15, 1.72], ["Te", -1.99, -1.15, 1.71], ["Te", -0.03, 2.26, 1.79], ["Te", 2.06, 1.24, -1.71], ["Te", -2.05, 1.19, -1.76], ["Te", -0.01, -2.37, -1.78], ["Bi", 2.17, 3.77, 0.26], ["Bi", 4.35, 0.01, 0.23], ["Bi", -4.36, 0.01, 0.2], ["Bi", -2.18, -3.78, 0.19], ["Bi", -2.21, 3.76, 0.23], ["Bi", 2.19, -3.78, 0.18], ["Bi", -0.01, 2.58, -3.88], ["Bi", 2.21, -1.25, -3.91], ["Bi", -2.19, -1.24, -3.94], ["Te", 0.0, 5.08, -1.81]]}}}, "notes": {"on all the methods": ["Charges from +1 to −3 were calculated, in a supercell of 50 atoms whose images lie 11.6 Å apart. There, at one mean-value k-point, away from Γ, VASP relaxed 45 defect structures with PBEsol, and then, with r²SCAN+rVV10, the best at each charge that the defect held. A relaxation stops, often at its first step in the second functional, once it is predicted to gain under 4 meV more in the first or 8 meV in the second (16 after its first step), and that gain is counted. One that runs out of steps may have up to 50 meV left. The size correction (after Kumagai and Oba) uses a static permittivity of 23 to 103 by axis. Of the structures in PBEsol, 12 began from random distortions, at charges of +1, 0 and −1. Where PBEsol left other forms near the best there, the lowest few were relaxed in r²SCAN+rVV10 too. That stage found no clearly lower state that is counted.", "Only the nearest neighbours are listed, so longer bonds may be left out.", "Every value leaves out spin–orbit coupling, which in r²SCAN+rVV10 narrows the host's gap by 0.60 eV (88%).", "The host was relaxed with its symmetry kept. On a coarser k-mesh that both codes took, VASP's gap with the supercell's PAW files differs from our DFT code's in HSE06 by −0.060 eV (−7.1%), and in DD-RSH-CAM by −0.023 eV (−3.4%). The conduction-band bottom is set by our DFT code's gap, so depths below it from VASP's cells would change by as much against VASP's own.", "DD-RSH-CAM's share of exact exchange comes from the electronic permittivity in r²SCAN, and wasn't made self-consistent. Fitted to the screening in the random-phase approximation on r²SCAN's bands, its inverse range is 1.16 Å⁻¹.", "Spin–orbit coupling closes the host's gap in r²SCAN, or nearly does, and may invert its bands, so that gap's change may understate how far the edges move.", "The search can still miss a lower structure. In 91 settled defects of a random sample, twelve further random starting structures at each charge that they held lowered the least energy at some Fermi level by over 0.1 eV in 11, in r²SCAN's first supercell. The median of those falls was 0.4 eV (17% of the gap), and the largest 1.9 eV. Counting unstable charges too, 27 of 424 states fell by over 0.1 eV. This record's values include no such further random structures.", "To scale any error here, 0.1 eV is 12% of this crystal's gap in HSE06. The tests and other runs of ours that the methods' notes cite mostly used earlier builds of the programs."], "on r²SCAN+rVV10": ["Aligned by the mean electrostatic potential, HSE06's valence-band top lies 0.18 eV below r²SCAN+rVV10's, and its conduction-band bottom level with r²SCAN+rVV10's, whose gap is 0.66 eV with the supercell's settings. Unless it is said below, a deep level stays put while those edges move, so its depth changes by that edge's shift.", "With r²SCAN+rVV10, VASP also relaxed the states that are stable or nearly so in a larger supercell, of 95 atoms whose images lie 15.2 Å apart, and corrected them likewise. That changed their energies by −0.37 eV at +1, −0.31 eV at 0, −0.26 eV at 0 with the electron trapped and −0.22 eV at −1. In that cell they and the perfect crystal were last relaxed with four k-points in place of one, which by itself changed their energies by up to 0.28 eV, except that a state with a trapped or a widely spread carrier kept one, and takes that change from a state without it. The results include those changes, while the structures and the relaxation that follows a capture are the first cell's. Any other charge takes the change of the nearest one that was repeated without a trapped carrier. Counting from the valence-band top, the first cell alone gave (+1/0) at 0.46 eV. A still larger cell might move the formation energy by up to as much again, either way.", "No negative state was found to be stable in the gap (though the crossing (0/−1) lies only 0.10 eV inside the conduction band).", "At a charge of +1, it has 6 Te at 2.79 to 2.95 Å, where Bi had 6 Te at 3.06 to 3.26 Å. At a charge of 0, with one unpaired electron and 79% of the atoms' spin on one Ti, it has 6 Te at 2.85 to 2.96 Å, where Bi had 6 Te at 3.06 to 3.26 Å.", "At a charge of 0 the defect can capture a hole from the valence-band top, which frees 0.52 eV. The atoms then move, by 2.2 amu^½ Å in mass-weighted distance, and give 0.13 eV to phonons, so the emission peaks at 0.39 eV. Of that relaxation, 0.05 eV is the correction for the cell's size, mostly for the ions' polarisation beyond it. The motion and its forces are only those within the cell. They relax too little within the cell for the phonons' energy to be told from noise, but by a classical estimate the band is 0.19 eV wide at half its height at 300 K. As it came, that energy is 13 meV, for a Huang–Rhys factor of 9.7, which is only for information. The two states' parabolas cross 0.30 eV up, which is the classical barrier to capture without light. Any error in HSE06's gap passes into these energies. This isn't the light of a transition within Ti's own d or f shells, which wasn't calculated. With so little relaxation the barrier can't be told from noise either. In our tests of an earlier version of this method in GaN, emission peaks were 0.15 to 0.9 eV too low, or 4 to 26% of its gap.", "Where Ti has a partly filled d or f shell, its levels are less sure, since r²SCAN misplaces such a shell.", "With the Fermi level at the valence-band top, the formation energy is 4.69 eV at a charge of −3. By these runs that charge is never stable, and in a larger cell the defect may not keep it.", "At a charge of −2, where it isn't stable, the last carriers may be the band's own, which only so small a cell holds near the defect.", "The chemical potentials rest on energies at 0 K in r²SCAN+rVV10, by our DFT code, of the elements, the host and any competing phases, each relaxed within its symmetry and searched for lower magnetic states in small cells. Those phases were picked from lists of known and predicted crystals by earlier calculations and learned potentials' estimates, so one may have been missed. Unmeasured cells that seem to be only the host with a little of the guest weren't counted.", "The potentials depend on a compound of which our lists have no measured structure. If it isn't really so stable, the defect would usually cost less."], "on HSE06": ["Our DFT code then relaxed the perfect cell and seven of the defect's structures in HSE06, on the same lattice but without dispersion forces. The perfect cell's atoms moved by up to 0.03 Å, which gained 0.03 eV, and the defect's structures were given the same moves beforehand. The valence-band top and the gap of 0.86 eV are HSE06's by our DFT code for the crystal's own cell, whose atoms were relaxed likewise, but on a k-mesh and with its symmetry kept. That widened the gap by 0.02 eV.", "At each structure's end our DFT code searched for a lower electronic state, with the net spin free. The atoms were held in that search, so it can miss a state that is lower only once they have moved. For the states that count it found none more than 0.03 eV lower.", "With r²SCAN+rVV10, VASP also relaxed the states that are stable or nearly so in a larger supercell, of 95 atoms whose images lie 15.2 Å apart, and corrected them likewise. That changed their energies by −0.37 eV at +1, −0.31 eV at 0 and −0.22 eV at −1. In that cell they and the perfect crystal were last relaxed with four k-points in place of one, which by itself changed their energies by up to 0.28 eV, except that a state with a trapped or a widely spread carrier kept one, and takes that change from a state without it. HSE06 wasn't run in that cell, and its energies at those charges are given the same changes. Any other charge takes the change of the nearest one that was repeated without a trapped carrier. Where its own electron is spread and not trapped, that state takes the change of the one without it.", "As the Fermi level rises through the gap, the defect's charge goes from +1 to 0. (+1/0) lies 0.19 eV above the valence-band top and 0.67 eV below the conduction-band bottom. No negative state was found to be stable in the gap (though the crossing (0/−1) lies only 0.02 eV inside the conduction band).", "Counting from the valence-band top, the study from r²SCAN+rVV10's energies, in HSE06's gap of 0.84 eV on r²SCAN's structure, has (+1/0) at 0.52 eV.", "At a charge of +1, it has 6 Te at 2.77 to 2.91 Å, where Bi had 6 Te at 3.05 to 3.25 Å, and lies 0.3 Å off the site. At a charge of 0, with one unpaired electron and 87% of the atoms' spin on one Ti, it has 6 Te at 2.86 to 2.95 Å, where Bi had 6 Te at 3.05 to 3.25 Å, and lies 0.3 Å off the site.", "In HSE06 some of the charge is in a band at a charge of −2 and −3, so those are left out.", "The defect's own relaxation in HSE06 gained 0.02 eV at +1, 0.03 eV at 0 and 0.07 eV at −1.", "At a charge of +1 the defect can capture an electron from the conduction-band bottom, which frees 0.67 eV. The atoms then move, by 3.0 amu^½ Å in mass-weighted distance, and give 0.20 eV to phonons, so the emission peaks at 0.47 eV. Of that relaxation, 0.05 eV is the correction for the cell's size, mostly for the ions' polarisation beyond it. The motion and its forces are only those within the cell. By the forces that set off that motion, the phonons' mean energy is 15 meV, and so the Huang–Rhys factor is 13. That makes the band 0.13 eV wide at half its height in the cold, and 0.24 eV at 300 K. The two states' parabolas cross 0.28 eV up, which is the classical barrier to capture without light. Any error in HSE06's gap passes into these energies. Stiff modes rule the phonons' mean energy, so the Huang–Rhys factor is a lower bound. This isn't the light of a transition within Ti's own d or f shells, which wasn't calculated. This hybrid's light, as it's calculated here, wasn't checked against measurement. This capture's relaxation rests on one k-point in the first supercell, and has no usable check on more. ", "Where Ti has a partly filled d or f shell, its levels are less sure, since its starting structures and spins come from semilocal functionals, and a hybrid too can misplace such a shell."], "on DD-RSH-CAM": ["Our DFT code then relaxed the perfect cell and seven of the defect's structures in DD-RSH-CAM, on the same lattice but without dispersion forces. The perfect cell's atoms hardly moved. The valence-band top and the gap of 0.70 eV are DD-RSH-CAM's by our DFT code for the crystal's own cell, whose atoms were relaxed likewise, but on a k-mesh and with its symmetry kept. That hardly changed the gap. DD-RSH-CAM's share of exact exchange falls from 100% at short range to 4% at long range, which is the inverse of the crystal's electronic permittivity, and is half way between at 0.4 Å.", "At each structure's end our DFT code searched for a lower electronic state, with the net spin free. The atoms were held in that search, so it can miss a state that is lower only once they have moved. For the states that count it found none more than 0.03 eV lower.", "With r²SCAN+rVV10, VASP also relaxed the states that are stable or nearly so in a larger supercell, of 95 atoms whose images lie 15.2 Å apart, and corrected them likewise. That changed their energies by −0.37 eV at +1, −0.31 eV at 0 and −0.22 eV at −1. In that cell they and the perfect crystal were last relaxed with four k-points in place of one, which by itself changed their energies by up to 0.28 eV, except that a state with a trapped or a widely spread carrier kept one, and takes that change from a state without it. DD-RSH-CAM wasn't run in that cell, and its energies at those charges are given the same changes. Any other charge takes the change of the nearest one that was repeated without a trapped carrier. Where its own electron is spread and not trapped, that state takes the change of the one without it.", "As the Fermi level rises through the gap, the defect's charge goes from 0 to −1. (0/−1) lies 0.65 eV above the valence-band top and 0.04 eV below the conduction-band bottom. No positive state was found to be stable in the gap (though the crossing (+1/0) lies only 0.12 eV inside the valence band).", "Counting from the valence-band top, the study from r²SCAN+rVV10's energies, in HSE06's gap of 0.8 eV, has (+1/0) at 0.52 eV. That puts (+1/0) 0.32 eV below HSE06's conduction-band bottom.", "At a charge of 0, with one unpaired electron and 88% of the atoms' spin on one Ti, it has 6 Te at 2.88 to 2.96 Å, where Bi had 6 Te at 3.06 to 3.26 Å, and lies 0.3 Å off the site. At a charge of −1, with two unpaired electrons and 89% of the atoms' spin on one Ti, it has 6 Te at 2.98 to 3.07 Å, where Bi had 6 Te at 3.06 to 3.26 Å.", "In DD-RSH-CAM some of the charge is in a band at a charge of −2 and −3, so those are left out.", "The defect's own relaxation in DD-RSH-CAM gained 0.03 eV at +1, 0.03 eV at 0 and 0.09 eV at −1.", "Where Ti has a partly filled d or f shell, its levels are less sure, since its starting structures and spins come from semilocal functionals, and a hybrid too can misplace such a shell.", "The level (0/−1) lies so near the conduction-band bottom that the charge −1 may not be stable."]}, "run_times": ["HSE06 single point, with a search for lower states, in our DFT code, 2 runs (50 atoms): 452 to 1,101 s each on 8 vCPUs (AMD EPYC, Intel Xeon).", "HSE06 relaxation, with a search for lower states, in our DFT code, 8 runs (50 atoms): 339 to 5,562 s each on 8 vCPUs (AMD EPYC, Intel Xeon).", "HSE06 band edges of the host in our DFT code, 2 runs (5 atoms): 8 to 10 s each on 16 vCPUs (AMD EPYC).", "HSE06 relaxation of the host's own cell in our DFT code (5 atoms): 56 s on 8 vCPUs (Intel Xeon).", "DD-RSH-CAM single point, with a search for lower states, in our DFT code (50 atoms): 494 s on 8 vCPUs (AMD EPYC).", "DD-RSH-CAM relaxation, with a search for lower states, in our DFT code, 8 runs (50 atoms): 234 to 10,745 s each on 8 vCPUs (AMD EPYC, Intel Xeon).", "DD-RSH-CAM band edges of the host in our DFT code (5 atoms): 10 s on 16 vCPUs (AMD EPYC).", "DD-RSH-CAM relaxation of the host's own cell in our DFT code (5 atoms): 15 s on 8 vCPUs (AMD EPYC).", "HSE06 single point of a reference in our DFT code, 2 runs (2 atoms): 21 to 69 s each on 8 vCPUs (AMD EPYC, Intel Xeon).", "r²SCAN+rVV10 single point, with a search for lower states, in our DFT code, 3 runs (50 atoms): 72 to 204 s each on 8 vCPUs (AMD EPYC, Intel Xeon).", "r²SCAN+rVV10 single point of a reference in our DFT code, 2 runs (2 atoms): 5 to 13 s each on 8 vCPUs (AMD EPYC, Intel Xeon).", "G₀W₀ of the host in our DFT code (5 atoms): 63 s on 16 vCPUs (Intel Xeon).", "G₀W₀ of a doped supercell in our DFT code (50 atoms): 93 s on 16 vCPUs (AMD EPYC)."]}